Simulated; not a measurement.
{"formula": "Ti6Fe5Cu", "space_group": "Immm", "property": "plasma frequency and Fermi velocity", "method": {"name": "r²SCAN", "program": "The DFT code and BoltzTraP2 26.3.1", "known_error": "In our tests on 28 metals, its plasma frequencies missed the measured ones by 13% in the median and were mostly too high, most of all in the magnets Fe and FeSn, at 1.7 and 2.6 times the measured."}, "notes": ["BoltzTraP2 interpolated the bands from 1455 irreducible k-points. The sums over the Fermi surface are at 300 K, without spin–orbit coupling. The plasma frequency is Drude's, unscreened. All electrons are taken to have one mean free path λ, which isn't calculated. Correlations that make electrons heavier are left out.", "These are the figures of the magnetic order that is given, and can change much with that order.", "The remaining notes are on the crystal's structure and ground state.", "r²SCAN puts the magnetic metals Cr, Fe and Co too low in energy beside many of their compounds, so one that has been made can seem unstable, most of all where that element is among its competing phases.", "r²SCAN can give a metal moments that are too large, or that the real one lacks, and can choose the wrong order."], "structure": {"cell": {"a": 4.244, "b": 5.999, "c": 12.742}, "sites": [["Ti", "4g", 0, 0.242, 0], ["Ti", "8l", 0, 0.2532, 0.3307], ["Fe", "2b", 0, 0.5, 0.5], ["Fe", "4i", 0, 0, 0.1663], ["Fe", "4j", 0.5, 0, 0.3353], ["Cu", "2c", 0.5, 0.5, 0]], "relaxed_in": "r²SCAN", "starting_structure": "a calculated one from the Alexandria database"}, "values": {"plasma_frequency_eV": 4.08, "rms_fermi_velocity_1e5_m_per_s": 3.41, "resistivity_times_mean_free_path_1e-16_ohm_m2": 11.9, "lowest_plasma_frequency_eV": 3.8, "highest_plasma_frequency_eV": 4.54, "resistivity_times_mean_free_path_along_best_axis_1e-16_ohm_m2": 9.85, "resistivity_times_mean_free_path_along_worst_axis_1e-16_ohm_m2": 14.0, "spin_polarisation_of_current_percent": 58}, "ground_state": {"method": "r²SCAN", "program": "dft", "energy_above_hull_meV_per_atom": 30, "magnetic_order": "ferrimagnetic"}, "notes_on_the_results": {"notes": ["The plasma frequency is 4.54 eV along b, 3.86 along a and 3.80 along c, with a root mean square of 4.08.", "The resistivity times λ is 9.85 × 10⁻¹⁶ Ω m² along b, 12.7 along a and 14.0 along c, with a harmonic mean of 11.9.", "The mean plasma frequency is 3.63 eV for the majority spin and 1.86 eV for the minority spin, which add in squares. In these sums the two spins have 0.28 and 0.46 states per eV and atom, with root-mean-square velocities of 4.95 and 1.97 × 10⁵ m/s. With one relaxation time, the current's spin polarisation is 58%, in favour of the majority spin."]}, "run_times": {"this_property": ["r²SCAN single point with band energies, 10 runs (12 atoms, 540 k-points, spin-polarised): from 33 s (bands at 289 k-points) to 63 s (bands at 320 k-points) on 16 vCPUs (AMD EPYC), summing to 7.2 min.", "BoltzTraP2, band interpolation and Boltzmann transport, 4 runs (12 atoms): from 6 s (17 bands, 93 irreducible k-points) to 18 s (18 bands, 1,455 irreducible k-points) on 4 vCPUs, summing to 38 s.", "Together these used 2.0 vCPU-hours."]}}